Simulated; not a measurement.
{"formula": "BaAg2SeS", "space_group": "I4cm", "property": "point defect", "of": {"defect": "Se vacancy"}, "method": {"name": "r²SCAN+rVV10 supercell at one k-point, searched from several starting structures in PBEsol, corrected for its size, and set against HSE06's band edges", "program": "VASP 6.6.1, with our DFT code for the band edges and the permittivity, and pydefect 0.10.1 for the correction", "known_error": "Seven anion vacancies' levels were 0.6 eV from measured ones on average; formation energies were 0.5 eV off for Schottky and Frenkel pairs, nearly all in halides, and a like calculation of neutral oxygen vacancies was 0.8 eV off."}, "notes": ["The remaining notes are on the crystal's structure and ground state.", "r²SCAN+rVV10 puts Cu's and Ag's filled d levels too high, so such a compound's gap is typically 0.6 to 1.1 eV too narrow, and can close."], "caution": "Some of these results are doubtful; see the notes after them.", "structure": {"cell": {"a": 6.479, "c": 12.807}, "sites": [["Ag", "8c", 0.1612, 0.6612, 0], ["Ba", "4a", 0, 0, 0.2119], ["Se", "4b", 0.5, 0, 0.1787], ["S", "4a", 0, 0, 0.449]], "relaxed_in": "r²SCAN+rVV10", "starting_structure": "a calculated one from the Alexandria database"}, "values": {"stable_charges": null, "transition_levels": null, "formation_energy_with_fermi_level_at_valence_band_top_eV": null, "formation_energy_with_fermi_level_in_mid_gap_eV": null}, "ground_state": {"method": "r²SCAN+rVV10", "program": "our DFT code", "energy_above_hull_meV_per_atom": 79, "magnetic_order": "none"}, "notes_on_the_results": {"notes": ["By its imaginary polar vibration the perfect crystal would distort at 0 K, and these numbers are for the undistorted form.", "Charges from +2 to 0 were calculated, in a supercell of 50 atoms whose images lie 12.1 Å apart. There, at one mean-value k-point, away from Γ, VASP relaxed six defect structures with PBEsol, and then, with r²SCAN+rVV10, the best at each charge that the defect held. A relaxation stops, often at its first step in the second functional, once it is predicted to gain under 4 meV more in the first or 8 meV in the second, and that gain is counted. One that runs out of steps may have up to 50 meV left. The size correction (after Kumagai and Oba) uses a static permittivity taken as 9.8 to 18.4 by axis. In our DFT code's perturbation theory with r²SCAN a polar vibration is imaginary, at 41i cm⁻¹, so the crystal has no static permittivity of its own, and that vibration is taken as real and very soft.", "The band edges are HSE06's, by our DFT code, 1.7 eV apart. Aligned by the mean electrostatic potential, HSE06's valence-band top lies 0.42 eV below r²SCAN+rVV10's, and its conduction-band bottom 0.25 eV above r²SCAN+rVV10's, whose gap is 1.02 eV with the supercell's settings. Unless it is said below, a deep level stays put while those edges move, so its depth changes by that edge's shift.", "The defect's levels aren't settled, since at a charge of +2, +1 and 0 the whole cell rearranged. Started from the same rearrangement, the perfect supercell falls by 0.29 eV in PBEsol, so at the search's rough settings the crystal itself isn't stable.", "These further numbers aren't settled. States at a charge of +2, +1 and 0 aren't counted, since the whole cell rearranged. If they are counted, then by r²SCAN+rVV10's own states, at +2, +1 and 0, (+2/0) lies 0.68 eV below the conduction-band bottom, and the uncounted state at a charge of +1 misses being stable by 0.54 eV. A rearranged cell's energy may include the 0.29 eV that the perfect supercell gains too. The formation energy in mid-gap is then 1.13 eV, under the conditions of growth that favour the defect most."]}, "run_times": {"this_property": ["Our DFT code, r²SCAN single point, 2 runs (10 atoms): 12 s (32 k-points) and 19 s (147 k-points) on 4 vCPUs (AMD EPYC).", "Our DFT code, r²SCAN single point with band energies, 2 runs (10 atoms, 32 k-points): 14 s (bands at 10 k-points) and 28 s (bands at 39 k-points) on 4 vCPUs (AMD EPYC).", "Our DFT code, HSE06 single point with band energies (10 atoms, 75 k-points, bands at 1 k-point): 67 s on 16 vCPUs (AMD EPYC).", "Our DFT code, r²SCAN single point with band energies (10 atoms, 75 k-points, bands at 4 k-points): 13 s on 4 vCPUs (Intel Xeon).", "Our DFT code, r²SCAN DFPT Γ-point phonons, permittivity and Born charges with their ground state (10 atoms, 5×5×5 k-mesh, further k-points of its own for the field's response): 67 s on 16 vCPUs (Intel Xeon).", "pydefect, finite-size charge corrections, 6 runs: 2 to 4 s each on 4 vCPUs (AMD EPYC), summing to 15 s.", "Its runs, timed or not, include those on the perfect crystal, and any on an element, but not those behind its hull of competing phases."]}}